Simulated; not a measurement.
{"formula": "La3Si6N11", "space_group": "P4bm", "property": "shifts of the vibrations at Γ with pressure", "method": {"name": "harmonic modes at Γ, from force constants by perturbation theory in r²SCAN, in cells with 2% less and more volume, with the shape and atoms relaxed", "program": "The DFT code, with our own scripts for the modes and their slopes", "known_error": "In our tests on 14 insulators without moments, half of 62 measured slopes, all under 10 cm⁻¹ per GPa, were met within 0.4, and nine in ten within 1.1."}, "notes": ["A Grüneisen parameter is −d ln ν/d ln V, and a slope is that times the frequency over the bulk modulus, both at zero pressure and 0 K.", "In our tests, two codes' Grüneisen parameters differed by up to 0.15 for lines above 170 cm⁻¹, and mostly by up to 0.4 for those from 90 to 150, and none under 90 was compared. For a line near 90 cm⁻¹ that pressure softens fast, they were −5.9 and −4.4.", "Polar modes are taken at their transverse frequencies.", "The remaining notes are on the crystal's structure and ground state.", "The gap in r²SCAN is typically 20 to 30% too narrow, by our tests."], "values": {"highest_mode_slope_cm-1_per_GPa": 8.7, "highest_mode_gruneisen_parameter": 1.23, "least_gruneisen_parameter_of_modes_from_50_cm-1": -0.61, "modes": [{"frequency_cm-1": 76, "symmetry": "E", "allowed_in": "Raman and infrared", "gruneisen_parameter": 0.4, "slope_cm-1_per_GPa": 0.2, "kinetic_energy_and_motion": "La 92%"}, {"frequency_cm-1": 82, "symmetry": "B2", "allowed_in": "Raman", "gruneisen_parameter": -0.1, "slope_cm-1_per_GPa": -0.1, "kinetic_energy_and_motion": "La 96%"}, {"frequency_cm-1": 99, "symmetry": "A1", "allowed_in": "Raman and infrared", "gruneisen_parameter": 0.2, "slope_cm-1_per_GPa": 0.1, "kinetic_energy_and_motion": "La 91%"}, {"frequency_cm-1": 112, "symmetry": "B1", "allowed_in": "Raman", "gruneisen_parameter": 0.8, "slope_cm-1_per_GPa": 0.5, "kinetic_energy_and_motion": "La 85%"}, {"frequency_cm-1": 115, "symmetry": "E", "allowed_in": "Raman and infrared", "gruneisen_parameter": 2.0, "slope_cm-1_per_GPa": 1.4, "kinetic_energy_and_motion": "La 90%"}, {"frequency_cm-1": 117, "symmetry": "A2", "allowed_in": "neither Raman nor infrared", "gruneisen_parameter": 1.1, "slope_cm-1_per_GPa": 0.8, "kinetic_energy_and_motion": "La 94%"}, {"frequency_cm-1": 137, "symmetry": "A2", "allowed_in": "neither Raman nor infrared", "gruneisen_parameter": 1.8, "slope_cm-1_per_GPa": 1.5, "kinetic_energy_and_motion": "La 96%"}, {"frequency_cm-1": 144, "symmetry": "A1", "allowed_in": "Raman and infrared", "gruneisen_parameter": 1.3, "slope_cm-1_per_GPa": 1.1, "kinetic_energy_and_motion": "La 91%"}, {"frequency_cm-1": 155, "symmetry": "E", "allowed_in": "Raman and infrared", "gruneisen_parameter": 1.4, "slope_cm-1_per_GPa": 1.4, "kinetic_energy_and_motion": "La 90%"}, {"frequency_cm-1": 166, "symmetry": "E", "allowed_in": "Raman and infrared", "gruneisen_parameter": 0.6, "slope_cm-1_per_GPa": 0.6, "kinetic_energy_and_motion": "La 61%, N 21%, Si 17%"}, {"frequency_cm-1": 174, "symmetry": "A1", "allowed_in": "Raman and infrared", "gruneisen_parameter": 0.59, "slope_cm-1_per_GPa": 0.6, "kinetic_energy_and_motion": "La 48%, Si 27%, N 25%"}, {"frequency_cm-1": 182, "symmetry": "B2", "allowed_in": "Raman", "gruneisen_parameter": 1.07, "slope_cm-1_per_GPa": 1.2, "kinetic_energy_and_motion": "La 96%"}, {"frequency_cm-1": 191, "symmetry": "B1", "allowed_in": "Raman", "gruneisen_parameter": 0.11, "slope_cm-1_per_GPa": 0.1, "kinetic_energy_and_motion": "N 80%"}, {"frequency_cm-1": 193, "symmetry": "E", "allowed_in": "Raman and infrared", "gruneisen_parameter": 1.43, "slope_cm-1_per_GPa": 1.7, "kinetic_energy_and_motion": "N 41%, Si 33%, La 26%"}, {"frequency_cm-1": 198, "symmetry": "E", "allowed_in": "Raman and infrared", "gruneisen_parameter": 0.59, "slope_cm-1_per_GPa": 0.7, "kinetic_energy_and_motion": "La 58%, Si 21%, N 21%"}, {"frequency_cm-1": 211, "symmetry": "B2", "allowed_in": "Raman", "gruneisen_parameter": 0.14, "slope_cm-1_per_GPa": 0.2, "kinetic_energy_and_motion": "N 50%, Si 47%"}, {"frequency_cm-1": 219, "symmetry": "A1", "allowed_in": "Raman and infrared", "gruneisen_parameter": -0.61, "slope_cm-1_per_GPa": -0.8, "kinetic_energy_and_motion": "N 58%, Si 35%"}, {"frequency_cm-1": 229, "symmetry": "B1", "allowed_in": "Raman", "gruneisen_parameter": 1.63, "slope_cm-1_per_GPa": 2.3, "kinetic_energy_and_motion": "N 62%, Si 33%"}, {"frequency_cm-1": 236, "symmetry": "A2", "allowed_in": "neither Raman nor infrared", "gruneisen_parameter": 1.27, "slope_cm-1_per_GPa": 1.9, "kinetic_energy_and_motion": "N 62%, Si 37%"}, {"frequency_cm-1": 241, "symmetry": "E", "allowed_in": "Raman and infrared", "gruneisen_parameter": 1.29, "slope_cm-1_per_GPa": 1.9, "kinetic_energy_and_motion": "N 53%, Si 37%"}, {"frequency_cm-1": 251, "symmetry": "B2", "allowed_in": "Raman", "gruneisen_parameter": 0.42, "slope_cm-1_per_GPa": 0.7, "kinetic_energy_and_motion": "N 84%"}, {"frequency_cm-1": 261, "symmetry": "E", "allowed_in": "Raman and infrared", "gruneisen_parameter": 1.25, "slope_cm-1_per_GPa": 2.0, "kinetic_energy_and_motion": "N 74%, Si 20%"}, {"frequency_cm-1": 278, "symmetry": "A1", "allowed_in": "Raman and infrared", "gruneisen_parameter": 1.17, "slope_cm-1_per_GPa": 2.0, "kinetic_energy_and_motion": "N 80%, Si 17%"}, {"frequency_cm-1": 285, "symmetry": "B2", "allowed_in": "Raman", "gruneisen_parameter": -0.01, "slope_cm-1_per_GPa": 0.0, "kinetic_energy_and_motion": "N 84%, Si 16%"}, {"frequency_cm-1": 288, "symmetry": "B1", "allowed_in": "Raman", "gruneisen_parameter": 0.62, "slope_cm-1_per_GPa": 1.1, "kinetic_energy_and_motion": "N 60%, Si 40%"}, {"frequency_cm-1": 296, "symmetry": "A2", "allowed_in": "neither Raman nor infrared", "gruneisen_parameter": 0.69, "slope_cm-1_per_GPa": 1.3, "kinetic_energy_and_motion": "N 59%, Si 35%"}, {"frequency_cm-1": 301, "symmetry": "E", "allowed_in": "Raman and infrared", "gruneisen_parameter": 0.76, "slope_cm-1_per_GPa": 1.4, "kinetic_energy_and_motion": "N 68%, Si 31%"}, {"frequency_cm-1": 314, "symmetry": "E", "allowed_in": "Raman and infrared", "gruneisen_parameter": 0.58, "slope_cm-1_per_GPa": 1.1, "kinetic_energy_and_motion": "N 58%, Si 41%"}, {"frequency_cm-1": 335, "symmetry": "A2", "allowed_in": "neither Raman nor infrared", "gruneisen_parameter": 0.75, "slope_cm-1_per_GPa": 1.6, "kinetic_energy_and_motion": "Si 66%, N 33%"}, {"frequency_cm-1": 348, "symmetry": "B2", "allowed_in": "Raman", "gruneisen_parameter": 1.11, "slope_cm-1_per_GPa": 2.4, "kinetic_energy_and_motion": "N 61%, Si 38%"}, {"frequency_cm-1": 358, "symmetry": "E", "allowed_in": "Raman and infrared", "gruneisen_parameter": 0.59, "slope_cm-1_per_GPa": 1.3, "kinetic_energy_and_motion": "N 59%, Si 39%"}, {"frequency_cm-1": 398, "symmetry": "B2", "allowed_in": "Raman", "gruneisen_parameter": 0.25, "slope_cm-1_per_GPa": 0.6, "kinetic_energy_and_motion": "N 69%, Si 30%"}, {"frequency_cm-1": 399, "symmetry": "E", "allowed_in": "Raman and infrared", "gruneisen_parameter": 0.04, "slope_cm-1_per_GPa": 0.1, "kinetic_energy_and_motion": "N 88%"}, {"frequency_cm-1": 403, "symmetry": "A2", "allowed_in": "neither Raman nor infrared", "gruneisen_parameter": 0.57, "slope_cm-1_per_GPa": 1.4, "kinetic_energy_and_motion": "N 56%, Si 44%"}, {"frequency_cm-1": 406, "symmetry": "A1", "allowed_in": "Raman and infrared", "gruneisen_parameter": 0.31, "slope_cm-1_per_GPa": 0.8, "kinetic_energy_and_motion": "N 91%"}, {"frequency_cm-1": 417, "symmetry": "B1", "allowed_in": "Raman", "gruneisen_parameter": 0.68, "slope_cm-1_per_GPa": 1.8, "kinetic_energy_and_motion": "N 54%, Si 46%"}, {"frequency_cm-1": 419, "symmetry": "E", "allowed_in": "Raman and infrared", "gruneisen_parameter": 0.5, "slope_cm-1_per_GPa": 1.3, "kinetic_energy_and_motion": "N 71%, Si 27%"}, {"frequency_cm-1": 438, "symmetry": "B1", "allowed_in": "Raman", "gruneisen_parameter": 0.47, "slope_cm-1_per_GPa": 1.3, "kinetic_energy_and_motion": "Si 83%, N 16%"}, {"frequency_cm-1": 439, "symmetry": "E", "allowed_in": "Raman and infrared", "gruneisen_parameter": 0.36, "slope_cm-1_per_GPa": 1.0, "kinetic_energy_and_motion": "N 61%, Si 38%"}, {"frequency_cm-1": 445, "symmetry": "A2", "allowed_in": "neither Raman nor infrared", "gruneisen_parameter": 0.6, "slope_cm-1_per_GPa": 1.7, "kinetic_energy_and_motion": "N 54%, Si 45%"}, {"frequency_cm-1": 445, "symmetry": "A1", "allowed_in": "Raman and infrared", "gruneisen_parameter": 0.36, "slope_cm-1_per_GPa": 1.0, "kinetic_energy_and_motion": "N 69%, Si 31%"}, {"frequency_cm-1": 469, "symmetry": "A1", "allowed_in": "Raman and infrared", "gruneisen_parameter": 0.29, "slope_cm-1_per_GPa": 0.8, "kinetic_energy_and_motion": "N 59%, Si 41%"}, {"frequency_cm-1": 473, "symmetry": "E", "allowed_in": "Raman and infrared", "gruneisen_parameter": 0.34, "slope_cm-1_per_GPa": 1.0, "kinetic_energy_and_motion": "N 50%, Si 50%"}, {"frequency_cm-1": 480, "symmetry": "B2", "allowed_in": "Raman", "gruneisen_parameter": 0.71, "slope_cm-1_per_GPa": 2.1, "kinetic_energy_and_motion": "N 93%"}, {"frequency_cm-1": 484, "symmetry": "E", "allowed_in": "Raman and infrared", "gruneisen_parameter": 0.55, "slope_cm-1_per_GPa": 1.6, "kinetic_energy_and_motion": "N 66%, Si 34%"}, {"frequency_cm-1": 484, "symmetry": "B1", "allowed_in": "Raman", "gruneisen_parameter": 0.7, "slope_cm-1_per_GPa": 2.1, "kinetic_energy_and_motion": "N 95%"}, {"frequency_cm-1": 506, "symmetry": "B2", "allowed_in": "Raman", "gruneisen_parameter": 0.72, "slope_cm-1_per_GPa": 2.3, "kinetic_energy_and_motion": "N 53%, Si 46%"}, {"frequency_cm-1": 518, "symmetry": "E", "allowed_in": "Raman and infrared", "gruneisen_parameter": 0.45, "slope_cm-1_per_GPa": 1.4, "kinetic_energy_and_motion": "N 54%, Si 45%"}, {"frequency_cm-1": 540, "symmetry": "A1", "allowed_in": "Raman and infrared", "gruneisen_parameter": 0.74, "slope_cm-1_per_GPa": 2.5, "kinetic_energy_and_motion": "N 55%, Si 45%"}, {"frequency_cm-1": 545, "symmetry": "E", "allowed_in": "Raman and infrared", "gruneisen_parameter": 0.76, "slope_cm-1_per_GPa": 2.6, "kinetic_energy_and_motion": "N 74%, Si 26%"}, {"frequency_cm-1": 554, "symmetry": "B2", "allowed_in": "Raman", "gruneisen_parameter": 0.43, "slope_cm-1_per_GPa": 1.5, "kinetic_energy_and_motion": "Si 63%, N 37%"}, {"frequency_cm-1": 561, "symmetry": "A1", "allowed_in": "Raman and infrared", "gruneisen_parameter": 0.5, "slope_cm-1_per_GPa": 1.8, "kinetic_energy_and_motion": "N 77%, Si 23%"}, {"frequency_cm-1": 565, "symmetry": "A2", "allowed_in": "neither Raman nor infrared", "gruneisen_parameter": 0.29, "slope_cm-1_per_GPa": 1.0, "kinetic_energy_and_motion": "N 65%, Si 35%"}, {"frequency_cm-1": 567, "symmetry": "E", "allowed_in": "Raman and infrared", "gruneisen_parameter": 0.77, "slope_cm-1_per_GPa": 2.7, "kinetic_energy_and_motion": "Si 58%, N 42%"}, {"frequency_cm-1": 585, "symmetry": "A2", "allowed_in": "neither Raman nor infrared", "gruneisen_parameter": 0.77, "slope_cm-1_per_GPa": 2.8, "kinetic_energy_and_motion": "N 77%, Si 23%"}, {"frequency_cm-1": 617, "symmetry": "E", "allowed_in": "Raman and infrared", "gruneisen_parameter": 0.87, "slope_cm-1_per_GPa": 3.3, "kinetic_energy_and_motion": "Si 60%, N 39%"}, {"frequency_cm-1": 633, "symmetry": "A1", "allowed_in": "Raman and infrared", "gruneisen_parameter": 0.67, "slope_cm-1_per_GPa": 2.6, "kinetic_energy_and_motion": "Si 53%, N 46%"}, {"frequency_cm-1": 637, "symmetry": "B2", "allowed_in": "Raman", "gruneisen_parameter": 0.98, "slope_cm-1_per_GPa": 3.9, "kinetic_energy_and_motion": "Si 78%, N 22%"}, {"frequency_cm-1": 638, "symmetry": "B1", "allowed_in": "Raman", "gruneisen_parameter": 0.92, "slope_cm-1_per_GPa": 3.6, "kinetic_energy_and_motion": "Si 75%, N 25%; stretches Si–N"}, {"frequency_cm-1": 641, "symmetry": "E", "allowed_in": "Raman and infrared", "gruneisen_parameter": 0.86, "slope_cm-1_per_GPa": 3.4, "kinetic_energy_and_motion": "N 50%, Si 49%"}, {"frequency_cm-1": 671, "symmetry": "A1", "allowed_in": "Raman and infrared", "gruneisen_parameter": 0.83, "slope_cm-1_per_GPa": 3.5, "kinetic_energy_and_motion": "Si 82%, N 17%"}, {"frequency_cm-1": 687, "symmetry": "B1", "allowed_in": "Raman", "gruneisen_parameter": 1.12, "slope_cm-1_per_GPa": 4.8, "kinetic_energy_and_motion": "N 53%, Si 46%; stretches Si–N"}, {"frequency_cm-1": 702, "symmetry": "E", "allowed_in": "Raman and infrared", "gruneisen_parameter": 1.03, "slope_cm-1_per_GPa": 4.5, "kinetic_energy_and_motion": "Si 52%, N 48%; stretches Si–N"}, {"frequency_cm-1": 703, "symmetry": "B2", "allowed_in": "Raman", "gruneisen_parameter": 0.93, "slope_cm-1_per_GPa": 4.1, "kinetic_energy_and_motion": "Si 60%, N 40%; stretches Si–N"}, {"frequency_cm-1": 704, "symmetry": "E", "allowed_in": "Raman and infrared", "gruneisen_parameter": 0.99, "slope_cm-1_per_GPa": 4.3, "kinetic_energy_and_motion": "Si 53%, N 47%; stretches Si–N"}, {"frequency_cm-1": 724, "symmetry": "A2", "allowed_in": "neither Raman nor infrared", "gruneisen_parameter": 1.05, "slope_cm-1_per_GPa": 4.7, "kinetic_energy_and_motion": "N 52%, Si 48%; stretches Si–N"}, {"frequency_cm-1": 745, "symmetry": "B2", "allowed_in": "Raman", "gruneisen_parameter": 0.98, "slope_cm-1_per_GPa": 4.5, "kinetic_energy_and_motion": "N 52%, Si 48%; stretches Si–N"}, {"frequency_cm-1": 751, "symmetry": "A1", "allowed_in": "Raman and infrared", "gruneisen_parameter": 1.02, "slope_cm-1_per_GPa": 4.8, "kinetic_energy_and_motion": "Si 51%, N 49%; stretches Si–N"}, {"frequency_cm-1": 813, "symmetry": "B1", "allowed_in": "Raman", "gruneisen_parameter": 1.45, "slope_cm-1_per_GPa": 7.3, "kinetic_energy_and_motion": "N 72%, Si 28%; stretches Si–N"}, {"frequency_cm-1": 828, "symmetry": "E", "allowed_in": "Raman and infrared", "gruneisen_parameter": 1.41, "slope_cm-1_per_GPa": 7.2, "kinetic_energy_and_motion": "N 76%, Si 24%; stretches Si–N"}, {"frequency_cm-1": 845, "symmetry": "A1", "allowed_in": "Raman and infrared", "gruneisen_parameter": 1.38, "slope_cm-1_per_GPa": 7.2, "kinetic_energy_and_motion": "N 82%, Si 18%; stretches Si–N"}, {"frequency_cm-1": 852, "symmetry": "E", "allowed_in": "Raman and infrared", "gruneisen_parameter": 1.38, "slope_cm-1_per_GPa": 7.3, "kinetic_energy_and_motion": "N 84%, Si 16%; stretches Si–N"}, {"frequency_cm-1": 855, "symmetry": "B2", "allowed_in": "Raman", "gruneisen_parameter": 1.33, "slope_cm-1_per_GPa": 7.1, "kinetic_energy_and_motion": "N 82%, Si 18%; stretches Si–N"}, {"frequency_cm-1": 875, "symmetry": "A2", "allowed_in": "neither Raman nor infrared", "gruneisen_parameter": 1.32, "slope_cm-1_per_GPa": 7.2, "kinetic_energy_and_motion": "N 83%, Si 17%; stretches Si–N"}, {"frequency_cm-1": 920, "symmetry": "A2", "allowed_in": "neither Raman nor infrared", "gruneisen_parameter": 1.16, "slope_cm-1_per_GPa": 6.6, "kinetic_energy_and_motion": "N 79%, Si 21%; stretches Si–N"}, {"frequency_cm-1": 922, "symmetry": "B1", "allowed_in": "Raman", "gruneisen_parameter": 0.91, "slope_cm-1_per_GPa": 5.2, "kinetic_energy_and_motion": "N 82%, Si 18%; stretches Si–N"}, {"frequency_cm-1": 927, "symmetry": "A1", "allowed_in": "Raman and infrared", "gruneisen_parameter": 1.15, "slope_cm-1_per_GPa": 6.6, "kinetic_energy_and_motion": "N 83%, Si 17%; stretches Si–N"}, {"frequency_cm-1": 928, "symmetry": "E", "allowed_in": "Raman and infrared", "gruneisen_parameter": 0.9, "slope_cm-1_per_GPa": 5.2, "kinetic_energy_and_motion": "N 81%, Si 19%; stretches Si–N"}, {"frequency_cm-1": 938, "symmetry": "E", "allowed_in": "Raman and infrared", "gruneisen_parameter": 0.81, "slope_cm-1_per_GPa": 4.7, "kinetic_energy_and_motion": "N 86%; stretches Si–N"}, {"frequency_cm-1": 960, "symmetry": "B2", "allowed_in": "Raman", "gruneisen_parameter": 0.77, "slope_cm-1_per_GPa": 4.6, "kinetic_energy_and_motion": "N 85%; stretches Si–N"}, {"frequency_cm-1": 969, "symmetry": "A2", "allowed_in": "neither Raman nor infrared", "gruneisen_parameter": 0.81, "slope_cm-1_per_GPa": 4.9, "kinetic_energy_and_motion": "N 75%, Si 24%; stretches Si–N"}, {"frequency_cm-1": 978, "symmetry": "A1", "allowed_in": "Raman and infrared", "gruneisen_parameter": 0.76, "slope_cm-1_per_GPa": 4.6, "kinetic_energy_and_motion": "N 82%, Si 17%; stretches Si–N"}, {"frequency_cm-1": 980, "symmetry": "E", "allowed_in": "Raman and infrared", "gruneisen_parameter": 0.94, "slope_cm-1_per_GPa": 5.7, "kinetic_energy_and_motion": "N 86%; stretches Si–N"}, {"frequency_cm-1": 988, "symmetry": "B1", "allowed_in": "Raman", "gruneisen_parameter": 0.86, "slope_cm-1_per_GPa": 5.3, "kinetic_energy_and_motion": "N 91%; stretches Si–N"}, {"frequency_cm-1": 1000, "symmetry": "E", "allowed_in": "Raman and infrared", "gruneisen_parameter": 0.96, "slope_cm-1_per_GPa": 6.0, "kinetic_energy_and_motion": "N 83%, Si 17%; stretches Si–N"}, {"frequency_cm-1": 1033, "symmetry": "B2", "allowed_in": "Raman", "gruneisen_parameter": 0.84, "slope_cm-1_per_GPa": 5.4, "kinetic_energy_and_motion": "N 82%, Si 18%; stretches Si–N"}, {"frequency_cm-1": 1144, "symmetry": "E", "allowed_in": "Raman and infrared", "gruneisen_parameter": 1.23, "slope_cm-1_per_GPa": 8.7, "kinetic_energy_and_motion": "N 83%, Si 17%; stretches Si–N"}], "bulk_modulus_GPa": 161, "percent_change_of_axes_for_1_percent_of_volume": {"a": 0.29, "c": 0.42}}, "structure": {"cell": {"a": 10.197, "c": 4.85}, "sites": [["La", "2a", 0, 0, 0], ["La", "4c", 0.181, 0.681, 0.0132], ["Si", "4c", 0.3833, 0.8833, 0.0442], ["Si", "8d", 0.0783, 0.2094, 0.5344], ["N", "2b", 0.5, 0, 0.0696], ["N", "4c", 0.3463, 0.8463, 0.6981], ["N", "8d", 0.0744, 0.233, 0.1817], ["N", "8d", 0.0799, 0.822, 0.6406]], "relaxed_in": "r²SCAN", "starting_structure": "a measured one from the Crystallography Open Database"}, "ground_state": {"method": "r²SCAN", "program": "dft", "energy_above_hull_meV_per_atom": 0, "magnetic_order": "none"}, "notes_on_the_results": {"notes": ["A separate calculation of its harmonic spectrum, by frozen waves, found no imaginary mode at its own wavevectors."]}, "run_times": {"this_property": ["r²SCAN relaxation in a fixed cell, 5 runs (40 atoms, 72 k-points): from 19 s (1 step) to 50 s (5 steps) on 16 vCPUs (AMD EPYC), summing to 3.0 min.", "r²SCAN DFPT Γ-point phonons with their ground state, 3 runs (40 atoms, 24 k-points): 81 to 87 s each on 16 vCPUs (AMD EPYC), summing to 4.2 min.", "Together these used 1.9 vCPU-hours."]}}